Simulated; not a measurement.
{"formula": "CaGeAs", "space_group": "P4/nmm", "property": "Bader charges", "method": {"name": "r²SCAN, with Bader's analysis of the density", "program": "our DFT code", "known_error": "In our tests on over 100 crystals, our DFT code's and VASP's mean charges of an element differed by 0.01 e in the median, and by about 0.3 e at most, in perchlorates, where our DFT code's match a calculation with all the electrons."}, "notes": ["A Bader charge is not an oxidation state: in a salt it's usually smaller, and in an alloy it also counts how the atoms share the space.", "Our own script averages the atoms' charges, and gives any maximum of the density on a bond between two like atoms of a non-metal or metalloid to those atoms.", "Electrons between the atoms, as in an electride, count as an atom's unless the density has a maximum there."], "structure": {"origin_choice": 2, "cell": {"a": 4.153, "c": 8.45}, "sites": [["Ca", "2c", 0.25, 0.25, 0.1809], ["Ge", "2c", 0.25, 0.25, 0.545], ["As", "2c", 0.25, 0.25, 0.8236]], "relaxed_in": "r²SCAN", "starting_structure": "a calculated one from the Alexandria database"}, "values": {"mean_charges_e": {"Ca": 1.43, "Ge": -0.06, "As": -1.38}, "mean_basin_volumes_Å3": {"Ca": 13.9, "Ge": 24.7, "As": 34.2}}, "ground_state": {"method": "r²SCAN", "program": "our DFT code", "energy_above_hull_meV_per_atom": 111, "magnetic_order": "none"}, "run_times": {"this_property": ["Our DFT code, r²SCAN single point with Bader charges (6 atoms, 576 k-points): 8 s on 4 vCPUs (AMD EPYC)."]}}